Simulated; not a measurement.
{"formula": "C3H5LiO4", "space_group": "P2_1/c", "property": "band gap", "method": {"name": "HSE06, without phonons or spin–orbit coupling, but for the values that name the coupling", "program": "dft"}, "notes": ["HSE06's band edges were sought on its k-mesh, at points where the ground state's bands lie at or near their edges, and where its own levels pointed to a narrower gap. So a place that symmetry doesn't fix is usually taken from those bands, and is only rough.", "Coordinates of k are in the reciprocal axes of the conventional cell."], "values": {"band_gap_eV": 6.85, "gap_type": "indirect", "valence_top_at": "Γ", "conduction_bottom_at": "zone-boundary point k = (0.5, 0.5, 0)", "least_direct_gap_eV": 6.89, "least_direct_gap_at": "near k = (0.5, 0.35, 0)", "band_gap_with_spin_orbit_eV": 6.85}, "structure": {"cell": {"a": 4.982, "b": 11.395, "c": 8.69, "beta": 106.86}, "sites": [["Li", "4e", 0.1816, 0.1004, 0.2222], ["H", "4e", 0.2181, 0.61, 0.644], ["H", "4e", 0.2963, 0.0921, 0.7637], ["H", "4e", 0.3052, 0.6956, 0.232], ["H", "4e", 0.3383, 0.0241, 0.5885], ["H", "4e", 0.4475, 0.7105, 0.9757], ["C", "4e", 0.1176, 0.2366, 0.4913], ["C", "4e", 0.4238, 0.0909, 0.6797], ["C", "4e", 0.4113, 0.211, 0.6006], ["O", "4e", -0.0104, 0.175, 0.0215], ["O", "4e", 0.0205, 0.1673, 0.3757], ["O", "4e", 0.294, 0.5599, 0.7397], ["O", "4e", 0.5111, 0.6992, 0.2825]], "relaxed_in": "r²SCAN+rVV10", "starting_structure": "a measured one from the Crystallography Open Database"}, "ground_state": {"method": "r²SCAN+rVV10", "program": "dft", "energy_above_hull_meV_per_atom": 155, "band_gap_eV": 5.51, "magnetic_order": "none"}, "notes_on_the_results": {"notes": ["Spin–orbit coupling doesn't change the gap in r²SCAN on this structure, and so is taken not to change HSE06's."], "on_the_method": {"known_error": "In our tests on 19 crystals other than halides to which it gave over 6 eV, HSE06 missed the measured gap, mostly an edge of absorption, by 0.65 eV on average, and was usually too narrow."}}, "run_times": {"this_property": ["HSE06 single point with band energies (52 atoms, 12 k-points, bands at 7 k-points): 38 s on 16 vCPUs (AMD EPYC).", "r²SCAN single point, 2 runs (52 atoms): 7 s (24 k-points) and 14 s (108 k-points) on 16 vCPUs (AMD EPYC).", "r²SCAN single point with band energies, 3 runs (52 atoms, 24 k-points): from 16 s (bands at 53 k-points) to 19 s (bands at 73 k-points) on 16 vCPUs (AMD EPYC), summing to 52 s.", "r²SCAN+SOC single point with band energies (52 atoms, 24 k-points, with a search for the band edges over many further k-points): 28 s on 16 vCPUs (AMD EPYC).", "Together these used 37 vCPU-minutes.", "Of these, the runs added for a study of the band edges with spin–orbit coupling (methods run: r²SCAN, r²SCAN+SOC) used 27 vCPU-minutes.", "A calculation may also rest on runs that weren't added for it."]}}